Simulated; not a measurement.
{"fragment": "Ti(N(CH3)2)Cl", "formula": "TiC2H6NCl", "face": "C54-TiSi₂(111)", "about": "Part of a network of reactions for the thermal atomic layer deposition of TiSi2 on itself. The slab was cut from the crystal at rev-vdW-DF2's lattice (a = 4.805, b = 8.267, c = 8.541 Å), and is 6.9 Å thick, with its lowest 42% of atoms held and Si outermost. In rev-vdW-DF2 it had the lowest surface energy of 26 endings of 9 low-index faces that aren't polar, each in its smallest cell, at chemical potentials midway between those of the film's equilibria with its two neighbouring solids. In rev-vdW-DF2's tests of this slab with Cl, CO and an adatom, a finer k-mesh than the energies' moved an energy of adsorption by up to 0.01 eV (1.1%), a wider cell (where the site was the same) by 0.006 eV (0.5%), and more held layers by 0.04 eV (3.5%), where the percentages are of those energies' mean size. The film is taken to be this form of the crystal, though it may grow in another, or be amorphous.", "method": "Plane-wave PAW DFT. rev-vdW-DF2 made the structures and vibrations, from starts that learned potentials proposed, and r²SCAN+rVV10, optB88-vdW and RPBE are single points on those structures. optB88-vdW is close kin to rev-vdW-DF2, so their agreement shows little, and RPBE has no dispersion, so it binds large fragments too weakly. A star marks what is adsorbed. Each fragment is alone in its cell on a clean face, where a film that grows is crowded and rough. Energies are electronic, with no zero-point energy unless they say so. The slab is Ti24Si48, with its lowest 30 atoms held, in a cell of 1.36 nm² by 25 Å, with a dipole correction. Its k-mesh is 2×2 shifted for structures and 3×3 for energies, which are extrapolated from a Gaussian smearing of 0.2 eV. Each energy had a search for lower electronic states. rev-vdW-DF2's also tested for a magnet, and the other methods have spin only where it found one. Free molecules and solids were relaxed in rev-vdW-DF2 too, in cells and meshes of their own, and each method has one cutoff for them and the slab. Atoms count as bonded within 1.22 times the sum of their covalent radii plus 0.1 Å, and hollows of different stacking aren't told apart. Wavenumbers are with the slab held still, so by the reduced mass the stretch of a bond to one of its atoms is too low, by up to about half where that atom is much the lighter.", "search": "The learned potential PET-MAD relaxed 112 starts, which were made by docking it at random sites. It then tried 96 changes to the lowest. Another learned potential relaxed 144 more starts. DFT relaxed 5 of the proposed structures.", "known_errors": ["Against 9 binding energies of H, O and small molecules on Ru, Rh and Ir, derived from measurements, the mean absolute error was 0.33 eV (29% of the mean size) in rev-vdW-DF2, 0.49 (43%) in r²SCAN+rVV10, 0.33 (29%) in optB88-vdW and 0.29 (25%) in RPBE. In rev-vdW-DF2, all of them were too strong. RPBE's error is mostly that of NH₃ and two alkanes, which it binds too weakly or not at all. In rev-vdW-DF2, 7 differences between them of over 0.2 eV (0.61 on average) were 25% off, and 100% had the right sign. So rev-vdW-DF2 missed our pass mark (0.2 eV and 25%, with differences under 50% off and 85% right in sign). Trends between faces are barely tested. No measured case had a halogen, a precursor or a large ligand, or was on Mo or a compound.", "In all 26 whole reactions that were checked against tabulated enthalpies (of metal halides, carbonyls and RuO₄), all four methods put the way from the gaseous precursor to the film too far uphill, by a mean 1.6 to 1.9 eV a molecule (47% to 57% of the mean size). Their spread doesn't show this error, and how it's shared among the steps is unknown.", "A random 75 early fragments were searched again, about three times as hard and from another seed. In rev-vdW-DF2 that found a state over 0.1 eV lower (3% of a mean formation energy) in 6 of them, by at most 0.8 eV. The larger ones among them had had about 50 to 65 starts on PET-MAD, where later ones have 112."], "formation_energy_eV": {"reaction": "Ti(solid) + 2 CH4(g) + NH3(g) + HCl(g) → Ti(N(CH3)2)Cl* + 3 H2(g)", "rev-vdW-DF2": -1.39, "r²SCAN+rVV10": -1.35, "optB88-vdW": -1.56, "RPBE": -0.13, "range": "1.43 eV, 129% of their mean size (0.21 eV without RPBE)", "signs": "agree"}, "in_rev-vdW-DF2": {"bonded": "Ti to 4 Si and 2 Ti; N to 1 Si", "bonds_to_the_slab_Å": {"Ti1–Si(s)": [2.56, 2.66, 2.73, 2.94], "Ti1–Ti(s)": [2.82, 3.22], "N6–Si(s)": [1.85]}, "own_bonds_Å": {"Ti1–N6": 2.21, "C2–N6": 1.48, "N6–C7": 1.48, "Ti1–Cl11": 2.26}, "bader_charge_e": 0.05, "bader_charges_e": {"Ti1": 1.37, "C2": 0.29, "N6": -1.4, "C7": 0.29, "Cl11": -0.6}, "work_function_eV": {"clean": 4.68, "with_it": 4.51}, "d_band_centre_of_the_bonded_atoms_when_clean_eV": 1.08, "largest_move_of_a_slab_atom_Å": 0.2, "poses_and_their_eV_above_it_on_the_structures_mesh": [["Ti to 4 Si and 2 Ti; N to 1 Si", 0.0], ["Ti to 4 Si and 1 Ti; N to 1 Si", 0.02], ["Ti to 4 Si and 2 Ti; N to 1 Si", 0.09], ["Ti to 3 Si and 1 Ti", 0.41], ["Ti to 4 Si and 2 Ti; N to 1 Ti", 0.43]], "structure_Å": "Ti1 0.00 0.00 0.92; C2 -1.35 2.12 2.78; H3 -2.25 2.67 3.09; H4 -0.68 2.81 2.24; H5 -0.82 1.74 3.67; N6 -1.72 0.99 1.90; C7 -2.60 0.06 2.63; H8 -2.06 -0.37 3.49; H9 -2.92 -0.77 1.98; H10 -3.50 0.58 3.00; Cl11 1.07 -0.25 2.89; Ti(s) -0.49 0.12 -1.86; Ti(s) 2.50 -0.61 -1.01; Si(s) 1.35 1.68 -0.46; Si(s) -1.41 -2.10 -0.58; Si(s) -2.17 1.47 0.18; Si(s) 0.92 -2.34 0.05"}, "run_times": ["a search for a fragment's poses with the learned potential PET-MAD (83 atoms): 766 s on 16 vCPUs (AMD EPYC).", "relaxations with a learned potential, and not DFT (83 atoms): 27 s on one shared H100.", "rev-vdW-DF2 relaxation of a slab, 6 runs (72 to 83 atoms): 25 to 191 s each on 16 vCPUs (AMD EPYC).", "rev-vdW-DF2 single point on a slab, with a search for lower electronic states, 4 runs (72 to 83 atoms): 14 to 300 s each on 16 vCPUs (AMD EPYC).", "r²SCAN+rVV10 single point on a slab, with a search for lower electronic states, 2 runs (72 to 83 atoms): 85 to 144 s each on 16 vCPUs (AMD EPYC).", "optB88-vdW single point on a slab, with a search for lower electronic states, 2 runs (72 to 83 atoms): 27 to 49 s each on 16 vCPUs (AMD EPYC).", "RPBE single point on a slab, with a search for lower electronic states, 2 runs (72 to 83 atoms): 19 to 53 s each on 16 vCPUs (AMD EPYC).", "rev-vdW-DF2 force constants of an adsorbate by finite differences in the DFT code, 2 runs (83 atoms): 503 to 545 s each on 16 vCPUs (AMD EPYC)."]}